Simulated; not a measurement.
{"property": "adsorption energy", "adsorbate": "SiMe3Cl", "adsorbate_name": "chlorotrimethylsilane", "adsorbate_formula": "C3H9ClSi", "surface": "bare tetragonal SrTiO₃(001), SrO-ended", "series": ["Adsorption of SiMe3Cl on bare TiO₂ and SrTiO₃, changing the form and face"], "definition": "The energy of the slab with one adsorbate, less those of the relaxed clean slab and the free adsorbate, so that a negative one means binding. It has no zero-point, thermal or spin–orbit term.", "method": "Plane-wave PAW DFT, with a dipole correction and Gaussian smearing of 0.01 eV, extrapolated to none. r²SCAN+rVV10 relaxed the slabs at a cutoff of 570 eV with a shifted 2×2 mesh. rev-vdW-DF2, RPBE-D3, HSE06-D3 and ωB97M-V are self-consistent single points on those structures, at 510 eV (570 for ωB97M-V). D3 is the dftd3 library's, with zero damping for RPBE and Becke–Johnson damping for HSE06. The free adsorbate is in a box, at Γ, relaxed from a conformer that the learned potential OrbMol chose. The DFT code's cutoffs are the middle of a smooth edge, and its single points have its search for lower electronic states. The slab's runs have no spin, and that with the adsorbate was tested for a magnetic state.", "slab": "The slab was cut from the bulk crystal, with 5 planes, of which the lowest 2 are held. Its back is bare and relaxed. Its cell has 24 Sr, 56 O and 16 Ti, and one adsorbate on one side, which is 0.83 per nm².", "search": "The learned potential PET-MAD with D3 and another learned potential proposed poses from 240 starts and 48 further moves. DFT took a few steps in 13 trials, and went on to relax 7. The search was for the whole molecule, and didn't look for its reactions, whose products may lie much lower. Starts were put in contact, so a barrier may lie between the gas and a structure here.", "known_errors": "Against 25 measured energies of small molecules on bare MgO, TiO₂ and ZnO, r²SCAN+rVV10 passed our check. It missed them by 0.12 eV on average (20% of their mean), always binding too strongly, and changes between like cases by 0.08 eV (23%). The other methods' errors in the energies were 9% in rev-vdW-DF2, 17% in RPBE-D3, 24% in HSE06-D3 and 19% in ωB97M-V. None of those adsorbates had Cl or Si, so this case counts as unchecked. In 76 adsorptions of molecules on silicon and, less often, its oxide and nitride, mostly weak ones, the mean differences from our values corrected to CCSD(T) were 8% (0.05 eV) for r²SCAN+rVV10, 10% for rev-vdW-DF2, 12% for ωB97M-V, 15% for RPBE-D3 and 17% for HSE06-D3. In 70 random cases, two searches that were at least as thorough as this one differed by over 0.05 eV in five (by up to 1.2 eV, or about 50%), and in a sixth only one of them found a minimum with the molecule whole. So a lower structure is missed in a few per cent or more. In 25 cases, 1.3 to 2 times the area moved the energy by 0.02 eV on average (1%), and 0.19 at most. In 27 cases on nine crystalline faces, a slab half as thick again moved it by 0.01 eV on average (1%) and 0.08 at most, but on rutile TiO₂(110) the thickness moved it by up to 0.3 eV (12%).", "notes": ["This slab is the plain cut of the crystal's low-temperature form, and leaves out any reconstruction of the real face."], "adsorption_energy_eV": {"r²SCAN+rVV10": -0.64, "rev-vdW-DF2": -0.55, "RPBE-D3": -0.72, "HSE06-D3": -0.9, "ωB97M-V": -0.65}, "agreement": "The 5 functionals agree on the sign. They span 0.35 eV, or 55% of r²SCAN+rVV10's value.", "lower_product_from_another_start": {"about": "So in r²SCAN+rVV10 the whole adsorbate is at best metastable. The barrier to this wasn't calculated and may be high, and other products may lie lower.", "binding": "It is split into C3H9Si (bonded to the surface's O) and Cl (bonded to the surface's Sr). Within the adsorbate 1 Si–Cl bond opened. Within the slab 1 Ti–O and 3 Sr–O bonds opened and 1 Sr–O bond formed.", "energy_from_the_same_zero_eV": {"r²SCAN+rVV10": -2.82, "rev-vdW-DF2": -2.57, "RPBE-D3": -2.87, "HSE06-D3": -3.09, "ωB97M-V": -2.89}}, "log10_of_the_desorption_rate_per_s": {"about": "Only an estimate, which takes the binding energy for the barrier. Its prefactor of 1e16 per second is assumed, and could be off by two or three powers of ten. Each 0.1 eV of error in the energy is about another, and r²SCAN+rVV10 mostly binds too strongly, so the true rate is probably higher, and may lie outside the range. A reaction may come first.", "150 °C": {"r²SCAN+rVV10": 8, "range_over_the_functionals": [5, 9]}, "300 °C": {"r²SCAN+rVV10": 10, "range_over_the_functionals": [8, 11]}}, "in_r²SCAN+rVV10": {"geometry": {"about": "A bond here is a distance within 0.4 Å of the sum of two covalent radii, or 0.3 Å with H.", "binding": "Its Cl is bonded to 1 Sr of the surface.", "bonds_to_the_surface": {"adsorbate Cl (which had bonds to 1 Si) to surface Sr (which had bonds to 8 O)": {"ang": [3.27], "bond_index_ICOBI": [0.07]}}, "height_of_its_lowest_C_over_the_outermost_O_and_Sr_ang": 2.97, "its_most_changed_bonds_free_and_adsorbed_ang": {"Si–Cl": [[2.081, 2.112]], "C–H": [[1.091, 1.106], [1.091, 1.105], [1.093, 1.096], [1.091, 1.094]]}, "largest_move_in_the_slab_but_for_H_ang": {"Sr": 0.04}, "shortest_distance_to_its_periodic_images_ang": 7.36}, "parts_of_the_energy_eV": {"straining_the_slab": 0.01, "straining_the_adsorbate": 0.06, "joining_the_two_in_those_shapes": -0.71}, "rVV10's_term_within_the_whole_eV": -0.31, "bader_charges_e": {"net_on_the_adsorbate's_atoms": -0.07, "at_its_closest_bonds_before_and_after": {"adsorbate Cl (which had bonds to 1 Si)": [-0.81, -0.81], "surface Sr (which had bonds to 8 O)": [1.61, 1.61]}}, "dipole_of_the_free_adsorbate_debye": 2.26, "shift_of_the_vacuum_level_on_adsorption_eV": -0.1, "structure": {"about": "In Å, from the slab's nearest atom, with z along the outward normal.", "cell_ang": [[11.005, 0.0, 0.0], [0.0, 11.005, 0.0], [0.0, 0.0, 29.0]], "adsorbate": ["Si -1.61 0.95 3.62", "C -1.00 -0.65 2.90", "H -1.79 -1.40 2.88", "H -0.62 -0.47 1.88", "H -0.17 -1.05 3.50", "C -3.22 1.50 2.88", "H -3.93 0.67 2.80", "H -3.68 2.27 3.51", "H -3.07 1.96 1.89", "C -1.65 0.93 5.48", "H -1.94 1.90 5.88", "H -2.38 0.19 5.82", "H -0.68 0.66 5.89", "Cl -0.18 2.42 3.10"], "nearest_atoms_of_the_slab": ["O 0.00 0.00 0.00", "O -2.78 2.77 0.00", "Sr -2.79 -0.02 -0.20", "Sr -0.02 -2.76 -0.19", "Sr -0.02 2.75 -0.14", "O -5.51 -0.01 0.01", "Sr -5.53 2.75 -0.19", "O -2.78 -2.74 0.01", "Ti -0.02 0.00 -1.92", "Ti -2.77 2.75 -1.92"]}}, "orbital_levels_from_the_vacuum_eV": {"about": "A thin slab's edges differ from a thick crystal's, and may be those of either face. An empty level within 1.2 eV of the vacuum is left out.", "r²SCAN+rVV10": {"clean_slab_over_the_whole_zone": {"highest_filled": -4.12, "lowest_empty": -1.72}, "free_adsorbate": {"highest_filled": -7.3}, "clean_slab_on_the_mesh": {"highest_filled": -4.13, "lowest_empty": -1.39}, "with_the_adsorbate_on_the_mesh": {"highest_filled": -4.03, "lowest_empty": -1.29, "shares_of_those_on_the_adsorbate": [0.0, 0.0]}}, "HSE06": {"clean_slab_over_the_whole_zone": {"highest_filled": -4.76, "lowest_empty": -1.23}, "free_adsorbate": {"highest_filled": -7.95}, "with_the_adsorbate_on_the_mesh": {"highest_filled": -4.68, "shares_of_those_on_the_adsorbate": [0.0]}}}, "runs_below": "They are those on the slab with its adsorbate, and any that ran out of memory. The references' had like inputs, and are left out with their warnings. The first steps were stopped after six on purpose, which the DFT code can call a failure.", "run_times": ["relaxations with a learned potential, and not DFT (110 atoms): 43 s on one shared H100.", "search for poses with the learned potential PET-MAD-S 1.6.0 and D3 (110 atoms): 869 s on 16 vCPUs (Intel Xeon).", "r²SCAN+rVV10 first steps from several poses in the DFT code, 4 runs (110 atoms): 860 to 1,902 s each on 8 vCPUs (Intel Xeon).", "r²SCAN+rVV10 relaxation, 7 runs (110 atoms): 92 to 1,608 s each on 8 vCPUs (AMD EPYC, Intel Xeon).", "r²SCAN+rVV10 single point, 3 runs (110 atoms): 358 to 553 s each on 16 vCPUs (AMD EPYC, Intel Xeon).", "rev-vdW-DF2 and RPBE single points, 2 runs (110 atoms): 154 to 315 s each on 8 vCPUs (Intel Xeon).", "run in the DFT code that needed more memory, 4 runs: 483 to 2,155 s each on 8 vCPUs (AMD EPYC, Intel Xeon).", "HSE06 single point, 2 runs (110 atoms): 965 to 1,051 s each on 16 vCPUs (AMD EPYC).", "ωB97M-V single point (110 atoms): 3,539 s on 16 vCPUs (AMD EPYC).", "run in the DFT code that needed more memory: 2,784 s on 16 vCPUs (AMD EPYC).", "ωB97M-V single point (110 atoms): 1,710 s on 32 vCPUs (AMD EPYC)."]}